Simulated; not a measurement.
{"formula": "CaAu2", "space_group": "P6/mmm", "property": "Mössbauer parameters", "of": {"nucleus": "197Au"}, "method": {"name": "r²SCAN", "program": "dft", "known_error": "Those of linear gold(I) were 11 to 38% too small, and those of square-planar gold(III) up to 1.9 mm/s off, most of all where the measured one is near zero."}, "notes": ["Spin–orbit coupling is left out, which can move the gradients at and beside Au. In our tests it moved some heavy elements' by next to nothing, and Bi's in Bi₂Se₃ by over half.", "The line was fitted to shifts from −1.47 to +2.45 mm/s, so one outside that range may be further off."], "structure": {"cell": {"a": 4.694, "c": 3.551}, "sites": [["Ca", "1a", 0, 0, 0], ["Au", "2d", "1/3", "2/3", 0.5]], "relaxed_in": "r²SCAN", "starting_structure": "a calculated one from the Alexandria database"}, "values": {"sites": {"Au": {"isomer_shift_mm_per_s": null, "quadrupole_splitting_mm_per_s": 2.58, "Vzz_1e21_V_per_m2": 24.4, "asymmetry": 0, "Vzz_axis": "along c"}}}, "ground_state": {"method": "r²SCAN", "program": "dft", "energy_above_hull_meV_per_atom": 17, "magnetic_order": "none"}, "notes_on_the_results": {"notes": ["The parameters are for atoms at rest. Velocities are for the γ ray of 77.3 keV. The splitting has the sign of eQVzz, for the ground level's tabulated quadrupole moment Q of +547 mb (Stone, IAEA, INDC(NDS)-0833, 2021).", "At Au the isomer shift comes out as +4.57 mm/s.", "By Löwdin's projections in the DFT code, Au's d orbitals hold 9.75 electrons, and dxy + dx²−y² − (dxz + dyz)/2 − dz² is −0.04, with z along the axis of Vzz. These counts move charge from anions to cations, so they compare only between sites with like neighbours, and to about 0.03 electron. A positive imbalance makes Vzz more positive, but uneven p orbitals, which aren't counted, often outweigh it.", "The isomer shift is against a source in Pt, from the density at the nucleus by a straight line that is fitted to the measured shifts of 12 sites. It misses those by nearly a fifth of their range, so the shift isn't given as a value.", "The remaining notes are on the crystal's structure and ground state.", "The crystal lies 17 meV per atom above another structure of this formula, a measured one (COD 1510368) in space group Imma."]}, "run_times": {"this_property": ["r²SCAN single point with electric field gradients (3 atoms, 17,856 k-points): 83 s on 4 vCPUs (Intel Xeon).", "r²SCAN single point with electric field gradients on a coarser k-mesh as a check (3 atoms, 6,900 k-points): 23 s on 4 vCPUs (Intel Xeon).", "r²SCAN single point (3 atoms, 3,724 k-points): 23 s on 4 vCPUs (Intel Xeon).", "Together these used 8.6 vCPU-minutes."]}}